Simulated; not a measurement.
{"formula": "RbMnAuS2", "space_group": "Cmme", "property": "effective masses", "method": {"name": "r²SCAN+rVV10 without spin–orbit coupling or phonons, as the bare bands' conductivity masses, averaged over each edge's carriers at 300 K", "program": "The DFT code and BoltzTraP2 26.3.1", "known_error": "We have no test on magnets, whose masses depend strongly on the functional."}, "notes": ["A carrier's mass is the harmonic mean over directions.", "The distance to the next band is the least at one k-point, among the states within 0.1 eV of the edge.", "Spin–orbit coupling on its heavy atoms can change the masses markedly.", "The moments are held in their order, which a real crystal may have lost at 300 K. Another order, even of nearly the same energy, can halve or double a heavy mass.", "The remaining notes are on the crystal's structure and ground state.", "Without a U, the gap in r²SCAN+rVV10 of a compound with moments on an open d shell can be several times too narrow.", "With spin–orbit coupling a gap in r²SCAN+rVV10 is usually too narrow, so it needn't be nearer the real one than the gap without.", "r²SCAN+rVV10 can choose the wrong magnetic order, or give one to a crystal that really has none."], "caution": "Some of these results are doubtful; see the notes after them.", "values": {"electron_mass_mₑ": 0.64, "electron_masses_by_direction_mₑ": {"along a": 0.62, "along c": 0.62, "along b": 0.67}, "electron_density_of_states_mass_mₑ": 0.62, "effective_density_of_conduction_states_at_300_K_per_cm3": 1.2e+19, "distance_to_the_next_conduction_band_of_its_spin_eV": 0.05, "hole_mass_mₑ": 0.87, "hole_masses_by_direction_mₑ": {"along a": 0.38, "along c": 2.0, "along b": 3.5}, "hole_density_of_states_mass_mₑ": 2.3, "effective_density_of_valence_states_at_300_K_per_cm3": 8.9e+19, "distance_to_the_next_valence_band_of_its_spin_eV": 0.0}, "structure": {"cell": {"a": 5.992, "b": 13.519, "c": 5.902}, "sites": [["Rb", "4g", 0, 0.25, 0.2747], ["Mn", "4a", 0.25, 0, 0], ["Au", "4d", 0, 0, 0.5], ["S", "8m", 0, 0.1109, 0.8016]], "relaxed_in": "r²SCAN+rVV10", "starting_structure": "a calculated one from the Alexandria database"}, "ground_state": {"method": "r²SCAN+rVV10", "program": "dft", "energy_above_hull_meV_per_atom": 0, "magnetic_order": "antiferromagnetic"}, "notes_on_the_results": {"notes": ["HSE06 puts a band edge in another valley, so the masses may differ from these.", "The magnetic cell is twice as large as the crystal's primitive cell. That folds the bands, so the next band can be the same one, brought from another wavevector.", "The remaining notes are on the crystal's structure and ground state.", "The crystal's relaxation began in space group P2/c with 10 atoms in the primitive cell, and ended within 0.03 Å of the higher symmetry of space group Cmme."]}, "run_times": {"this_property": ["r²SCAN+rVV10 single point with band energies, 6 runs (20 atoms, 80 k-points, spin-polarised): from 49 s (bands at 42 k-points) to 2.6 min (bands at 320 k-points) on 16 vCPUs (Intel Xeon), summing to 10 min.", "BoltzTraP2, band interpolation and Boltzmann transport (20 atoms, 16 bands, 728 irreducible k-points): 23 s on 4 vCPUs (AMD EPYC).", "Together these used 2.7 vCPU-hours."]}}